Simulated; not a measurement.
{"material": "amorphous SiO₂/largely crystalline HfO₂ with an oxide layer of 75% Sr and 25% B", "family": "dipole layers between amorphous silica and largely crystalline hafnia", "design": {"dopant": "B", "codopant": "Sr", "share": 75}, "added_cations_1e14_per_cm2": {"B": 1.81, "Sr": 5.44}, "method": "Learned potentials made this structure. NEP89 quenched the two films, and PET-MAD relaxed them, and then, with every mass set to 25 u, melted the middle of the stack at 5000 K, held it at 3200 K for 4.5 ps, cooled it to 1400 K in 9 ps and then to 100 K, and relaxed it. r²SCAN at 500 eV (PAW, Γ point, dipole correction) then relaxed it for up to 12 steps, towards 0.12 eV/Å. Atoms tagged 0 stayed where the potentials put them, and those tagged 2 moved as one body. The undoped stacks' and crystalline oxides' values were calculated beforehand in the DFT code, with the same PAW files. A threshold shift is the vacuum step of a blank, which is the same stack with a layer of HfO₂, less this stack's.", "check_against_measurements": "This method missed its check: for six elements, differences between mean shifts were 0.32 V off, where 0.25 was allowed and predicting no change gives 0.44. That supports a large change's direction, and not its size. The other quantities are unchecked. No measured shift was compared for B. Measured with Sr alone, in other stacks: the most negative of five caps of unknown dose (Kirsch et al., Applied Physics Letters, 2008), whose shifts were 0.25 to 0.6 V in size (Sivasubramani et al., VLSI Symposium 2007).", "limits": "There is no silicon channel, gate metal or fixed charge, and the layer was put at the interface by hand. The potentials have no explicit long-range electrostatics. PET-MAD's energies favour large dipoles more than r²SCAN's do, so it probably exaggerates differences between layers. The slab's free faces can set its gap. The melt's height is fixed by an assumed volume for each oxide, which the added thickness mostly repeats.", "note": "This is one small glass. Its step scatters from glass to glass by 0.6 to 1.2 V, depending on the layer, so only the mean of many is a prediction. A state's shares are as the DFT code divides it among the atoms, and another division would give other shares.", "zero_of_the_shifts": "The blank only adds HfO₂ to HfO₂, which should shift nothing, yet its vacuum step lies 0.26 ± 0.05 V from that of the stack with no layer, for an unknown cause. So the zero of these shifts is unsure by about that much, and those from the blank were mostly more negative than the measured ones.", "threshold_shift_of_all_cells_V": {"mean": -0.932, "standard_error": 0.089, "cells": 127, "mean_from_the_stack_with_no_layer": -0.661}, "r2SCAN": {"vacuum_step_hafnia_less_silica_eV": -0.434, "slab_gap_eV": 4.471, "highest_filled_state_shares": {"O": 0.95, "Si": 0.0, "Hf": 0.05, "Sr": 0.0, "B": 0.0}, "lowest_empty_state_shares": {"O": 0.39, "Si": 0.0, "Hf": 0.6, "Sr": 0.0, "B": 0.01}, "threshold_shift_V": -1.11, "largest_force_left_eV_per_angstrom": 0.073, "dopants": {"B": {"effective_coordination_number": 2.94, "oxygen_bond_angstrom": 1.367, "share_of_its_oxygens_on_Si": 0.0, "share_of_its_oxygens_on_Hf": 0.83}, "Sr": {"effective_coordination_number": 6.03, "oxygen_bond_angstrom": 2.543, "share_of_its_oxygens_on_Si": 0.5, "share_of_its_oxygens_on_Hf": 0.7}}, "Si_O_Si_bridges": 42, "oxygens_on_one_Si": 12, "O_O_bonds": 0}, "structure_from_the_learned_potentials": {"cell_angstrom": [10.5, 10.5, 29.0], "elements": "O Si Si Si O O O Si O O O O O O O Si O O Si Si O O Si O O Si O O Si O Si O Si O Si O O O Si O O O O O Si Si O O O Si O O O O Si O O Si O O O O O Si O Si O Si Si Si O O O O O Hf O Hf O O Hf Hf Hf Hf Hf O O O Hf O O O O Hf O Hf O O O O O O O O O O O O O Hf O Hf Hf O Hf Hf O O O O Hf Hf O O O Hf O O Hf O Hf Hf Hf O O O Hf O O O O Hf O O Sr Sr O O Sr Sr O B O Sr O B O O O Sr O", "tags": "11101010011010101100010010001110100001111110111101101010100001010011101011112111111121212122222122121222122212212221111121112221112222112212212111111111111111111", "positions_angstrom": [[10.464, 8.373, 10.742], [6.504, 9.136, 10.581], [4.416, 7.278, 12.192], [6.634, 8.382, 7.503], [5.818, 1.723, 13.196], [3.826, 2.789, 8.818], [4.594, 2.536, 15.434], [9.465, 2.589, 8.271], [0.504, 2.255, 7.807], [10.061, 9.314, 13.114], [1.313, 5.571, 12.528], [0.215, 10.23, 7.764], [5.267, 8.237, 11.178], [9.564, 5.928, 6.083], [7.866, 8.693, 11.352], [0.152, 10.073, 6.129], [4.071, 1.819, 11.232], [9.356, 6.064, 10.892], [8.408, 1.641, 5.834], [4.251, 2.934, 7.278], [5.741, 6.997, 7.505], [6.994, 5.297, 11.31], [5.97, 5.375, 7.426], [7.142, 5.053, 6.362], [3.481, 6.338, 11.275], [5.689, 0.572, 6.096], [8.088, 7.968, 6.96], [10.138, 7.206, 8.394], [10.339, 1.451, 10.862], [4.717, 4.283, 10.744], [6.274, 4.252, 10.38], [8.391, 1.663, 7.469], [3.648, 3.158, 10.365], [6.766, 9.087, 8.945], [2.854, 0.858, 6.142], [1.548, 0.157, 5.47], [4.211, 0.313, 5.426], [1.17, 0.874, 9.997], [10.372, 6.925, 9.971], [8.761, 4.247, 12.933], [6.615, 2.679, 10.763], [9.316, 0.214, 11.044], [2.266, 3.884, 10.754], [4.683, 4.481, 6.979], [9.378, 9.214, 11.62], [6.694, 6.779, 14.188], [3.291, 7.971, 13.208], [9.512, 2.463, 9.89], [3.076, 2.492, 6.217], [4.927, 1.192, 14.531], [2.773, 1.997, 17.93], [6.43, 4.784, 8.862], [7.993, 6.764, 13.169], [9.149, 4.119, 7.874], [8.376, 5.557, 12.122], [2.651, 0.53, 7.752], [1.299, 6.18, 9.938], [9.586, 7.378, 6.86], [9.504, 0.503, 5.435], [8.792, 3.213, 5.435], [6.974, 1.133, 5.245], [6.115, 0.145, 11.014], [6.045, 9.573, 6.59], [5.691, 1.587, 11.557], [5.433, 1.809, 7.133], [8.686, 4.574, 6.38], [0.497, 1.811, 12.247], [10.337, 8.757, 14.681], [2.102, 5.483, 11.142], [1.196, 0.878, 8.386], [3.655, 0.331, 14.156], [10.424, 8.464, 5.963], [8.435, 7.942, 20.178], [2.561, 4.537, 14.61], [8.293, 8.697, 17.924], [6.867, 4.001, 19.557], [10.201, 1.293, 21.94], [3.383, 8.946, 19.558], [3.629, 7.0, 18.627], [7.048, 2.855, 17.942], [1.368, 0.517, 17.072], [8.626, 1.509, 18.245], [10.085, 8.668, 19.264], [1.906, 6.176, 17.779], [6.701, 5.072, 23.328], [10.229, 2.927, 17.932], [4.952, 9.024, 23.693], [4.867, 10.171, 19.827], [4.953, 7.656, 22.222], [8.946, 8.552, 15.41], [3.197, 3.822, 21.742], [6.701, 6.54, 21.934], [10.204, 3.821, 21.745], [10.201, 5.07, 23.331], [3.199, 1.292, 21.937], [7.379, 9.509, 16.251], [4.948, 3.775, 23.693], [1.454, 9.021, 23.694], [2.71, 6.909, 16.069], [10.2, 6.54, 21.938], [2.779, 9.771, 17.778], [1.453, 3.774, 23.705], [1.45, 0.963, 23.755], [8.451, 0.967, 23.754], [3.311, 4.503, 17.737], [8.447, 6.219, 23.752], [6.708, 3.819, 21.745], [4.952, 0.965, 23.747], [4.921, 2.882, 19.956], [4.952, 2.406, 22.221], [6.708, 9.069, 21.739], [2.866, 3.333, 16.152], [1.45, 7.655, 22.219], [1.45, 6.217, 23.752], [8.452, 7.658, 22.22], [10.236, 4.045, 19.732], [5.872, 0.344, 15.515], [5.146, 7.66, 20.089], [7.505, 0.363, 19.339], [8.598, 5.072, 19.115], [10.201, 10.318, 23.325], [2.199, 6.458, 14.2], [1.471, 8.247, 20.057], [0.228, 7.285, 17.965], [3.203, 6.541, 21.938], [6.703, 10.321, 23.324], [10.203, 9.07, 21.738], [5.837, 9.122, 17.594], [6.768, 9.073, 19.46], [8.31, 0.791, 16.455], [1.45, 2.408, 22.229], [8.453, 2.41, 22.226], [3.2, 10.317, 23.324], [8.456, 3.775, 23.703], [0.842, 4.683, 16.771], [9.359, 3.806, 15.873], [3.2, 5.07, 23.329], [6.705, 1.292, 21.934], [0.455, 7.268, 14.526], [4.953, 6.218, 23.755], [8.454, 9.024, 23.695], [2.985, 3.45, 19.479], [3.2, 9.069, 21.737], [10.397, 0.079, 18.402], [4.136, 8.841, 15.746], [8.744, 6.344, 16.841], [5.353, 6.47, 13.24], [6.394, 8.214, 14.885], [2.027, 10.405, 12.607], [5.165, 1.171, 18.027], [6.908, 5.649, 15.302], [4.818, 6.6, 19.225], [0.883, 9.789, 15.417], [0.349, 3.563, 13.782], [5.591, 5.536, 19.084], [10.306, 3.762, 16.799], [1.402, 2.045, 15.711], [1.319, 2.573, 20.156], [1.493, 5.063, 19.512], [7.242, 3.337, 14.948], [8.569, 2.7, 20.111]]}, "structure_after_r2SCAN": {"cell_angstrom": [10.5, 10.5, 29.0], "elements": "O Si Si Si O O O Si O O O O O O O Si O O Si Si O O Si O O Si O O Si O Si O Si O Si O O O Si O O O O O Si Si O O O Si O O O O Si O O Si O O O O O Si O Si O Si Si Si O O O O O Hf O Hf O O Hf Hf Hf Hf Hf O O O Hf O O O O Hf O Hf O O O O O O O O O O O O O Hf O Hf Hf O Hf Hf O O O O Hf Hf O O O Hf O O Hf O Hf Hf Hf O O O Hf O O O O Hf O O Sr Sr O O Sr Sr O B O Sr O B O O O Sr O", "tags": "11101010011010101100010010001110100001111110111101101010100001010011101011112111111121212122222122121222122212212221111121112221112222112212212111111111111111111", "positions_angstrom": [[10.431, 8.375, 10.717], [6.532, 9.194, 10.55], [4.548, 7.448, 12.192], [6.634, 8.382, 7.503], [5.968, 1.832, 13.093], [3.826, 2.789, 8.818], [4.907, 2.858, 15.294], [9.465, 2.589, 8.271], [0.504, 2.255, 7.807], [10.174, 9.507, 13.001], [1.182, 5.704, 12.474], [0.215, 10.23, 7.764], [5.3, 8.214, 10.99], [9.564, 5.928, 6.083], [7.867, 8.803, 11.373], [0.152, 10.073, 6.129], [4.09, 1.924, 11.253], [9.422, 5.984, 10.764], [8.408, 1.641, 5.834], [4.251, 2.934, 7.278], [5.741, 6.997, 7.505], [7.033, 5.335, 11.313], [5.97, 5.375, 7.426], [7.142, 5.053, 6.362], [3.474, 6.329, 11.658], [5.689, 0.572, 6.096], [8.088, 7.968, 6.96], [10.138, 7.206, 8.394], [10.354, 1.492, 10.841], [4.722, 4.392, 10.7], [6.292, 4.309, 10.38], [8.391, 1.663, 7.469], [3.666, 3.239, 10.354], [6.766, 9.087, 8.945], [2.854, 0.858, 6.142], [1.548, 0.157, 5.47], [4.211, 0.313, 5.426], [1.192, 0.912, 9.991], [10.432, 6.943, 9.951], [8.822, 4.275, 12.883], [6.612, 2.724, 10.66], [9.319, 0.261, 10.924], [2.286, 3.97, 10.768], [4.683, 4.481, 6.979], [9.409, 9.293, 11.57], [6.943, 7.04, 14.092], [3.502, 8.318, 13.117], [9.531, 2.521, 9.884], [3.076, 2.492, 6.217], [5.158, 1.447, 14.494], [3.117, 2.316, 17.685], [6.43, 4.784, 8.862], [8.203, 6.852, 13.04], [9.149, 4.119, 7.874], [8.471, 5.573, 12.049], [2.651, 0.53, 7.752], [1.444, 6.335, 9.934], [9.586, 7.378, 6.86], [9.504, 0.503, 5.435], [8.792, 3.213, 5.435], [6.974, 1.133, 5.245], [6.055, 0.181, 10.963], [6.045, 9.573, 6.59], [5.723, 1.651, 11.496], [5.433, 1.809, 7.133], [8.686, 4.574, 6.38], [0.487, 1.874, 12.224], [10.588, 8.978, 14.534], [2.098, 5.555, 11.182], [1.196, 0.878, 8.386], [3.842, 0.592, 14.287], [10.424, 8.464, 5.963], [8.834, 8.276, 19.929], [2.847, 4.732, 14.297], [8.703, 9.151, 17.743], [7.252, 4.339, 19.312], [10.599, 1.64, 21.686], [3.778, 9.268, 19.308], [4.053, 7.356, 18.292], [7.442, 3.219, 17.673], [1.756, 0.821, 16.811], [9.006, 1.828, 17.993], [10.474, 9.013, 19.017], [2.271, 6.524, 17.567], [7.099, 5.419, 23.075], [10.587, 3.266, 17.711], [5.35, 9.371, 23.44], [5.236, 10.503, 19.591], [5.35, 8.003, 21.969], [9.232, 8.755, 15.308], [3.594, 4.169, 21.489], [7.098, 6.887, 21.68], [10.602, 4.168, 21.492], [10.598, 5.418, 23.078], [3.596, 1.64, 21.684], [7.714, 9.831, 16.064], [5.346, 4.122, 23.44], [1.851, 9.368, 23.441], [3.004, 7.096, 15.78], [10.598, 6.888, 21.685], [3.152, 10.064, 17.521], [1.851, 4.121, 23.452], [1.848, 1.31, 23.502], [8.848, 1.314, 23.5], [3.677, 4.837, 17.507], [8.845, 6.566, 23.499], [7.106, 4.166, 21.492], [5.35, 1.312, 23.494], [5.318, 3.249, 19.697], [5.349, 2.753, 21.968], [7.106, 9.416, 21.486], [3.152, 3.676, 15.938], [1.848, 8.002, 21.966], [1.847, 6.564, 23.499], [8.849, 8.005, 21.967], [10.62, 4.382, 19.499], [6.162, 0.646, 15.451], [5.524, 7.983, 19.833], [7.792, 0.755, 19.06], [8.979, 5.417, 18.915], [10.599, 10.665, 23.072], [2.426, 6.644, 13.939], [1.875, 8.546, 19.786], [0.57, 7.614, 17.72], [3.6, 6.888, 21.684], [7.101, 10.668, 23.071], [10.601, 9.417, 21.485], [6.226, 9.31, 17.4], [7.162, 9.424, 19.25], [8.655, 1.138, 16.191], [1.848, 2.755, 21.976], [8.851, 2.757, 21.973], [3.598, 10.664, 23.071], [8.854, 4.122, 23.45], [1.238, 4.988, 16.553], [9.662, 4.244, 15.737], [3.598, 5.417, 23.076], [7.102, 1.639, 21.681], [0.734, 7.519, 14.369], [5.35, 6.565, 23.502], [8.852, 9.371, 23.442], [3.362, 3.788, 19.235], [3.598, 9.416, 21.484], [10.797, 0.437, 18.15], [4.484, 8.993, 15.608], [9.036, 6.645, 16.688], [5.539, 6.73, 13.237], [6.739, 8.557, 14.638], [2.18, 10.679, 12.735], [5.527, 1.519, 17.827], [7.115, 5.978, 15.271], [5.238, 6.96, 18.91], [1.137, 10.07, 15.163], [0.492, 3.706, 13.672], [6.021, 5.902, 18.767], [10.652, 4.13, 16.611], [1.695, 2.355, 15.49], [1.703, 2.916, 19.908], [1.871, 5.405, 19.279], [7.482, 3.598, 14.988], [8.954, 3.029, 19.853]]}, "run_times": ["melt and quench of 2 cells with the learned potential PET-MAD, 64 runs (161 atoms): 2,542 to 6,473 s each on 4 vCPUs (AMD EPYC, Intel Xeon).", "r²SCAN relaxation, 127 runs (161 atoms): 115 to 875 s each on 16 vCPUs (AMD EPYC, Intel Xeon).", "HSE06 single point, 4 runs (161 atoms): 391 to 465 s each on 16 vCPUs (AMD EPYC)."]}